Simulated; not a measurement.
{"material": "amorphous SiO₂/largely crystalline HfO₂ with an oxide layer of 75% Ce and 25% Gd", "family": "dipole layers between amorphous silica and largely crystalline hafnia", "design": {"dopant": "Ce", "codopant": "Gd", "share": 25}, "added_cations_1e14_per_cm2": {"Ce": 5.44, "Gd": 1.81}, "method": "Learned potentials made this structure. NEP89 quenched the two films, and PET-MAD relaxed them, and then, with every mass set to 25 u, melted the middle of the stack at 5000 K, held it at 3200 K for 4.5 ps, cooled it to 1400 K in 9 ps and then to 100 K, and relaxed it. r²SCAN in VASP at 420 eV (PAW, Γ point, dipole correction) then relaxed it for up to 12 steps, towards 0.12 eV/Å. Atoms tagged 0 stayed where the potentials put them, and those tagged 2 moved as one body. A threshold shift is the vacuum step of a blank, which is the same stack with a layer of HfO₂, less this stack's. The learned potential is poor for open 4f shells, so it melted Y in place of Gd, and only the DFT relaxation tells the two apart. There Gd is trivalent, with its 4f electrons held in the core, so their levels are left out of the gap. Our DFT code has no PAW file of Eu, Gd or Yb with 4f in the core, so VASP calculated these cells. The undoped ones are our DFT code's.", "check_against_measurements": "This method missed its check: for six elements, differences between mean shifts were 0.32 V off, where 0.25 was allowed and predicting no change gives 0.44. That supports a large change's direction, and not its size. The other quantities are unchecked. No measured shift was compared for Ce. Measured with Gd alone, in other stacks: about −0.35 V from a cap of unknown dose, though +0.11 V without the gate's silicon overlayer (Caraveo-Frescas et al., Applied Physics Letters, 2012).", "limits": "There is no silicon channel, gate metal or fixed charge, and the layer was put at the interface by hand. The potentials have no explicit long-range electrostatics. PET-MAD's energies favour large dipoles more than r²SCAN's do, so it probably exaggerates differences between layers. The slab's free faces can set its gap. The melt's height is fixed by an assumed volume for each oxide, which the added thickness mostly repeats.", "note": "This is one small glass. Its step scatters from glass to glass by 0.6 to 1.2 V, depending on the layer, so only the mean of many is a prediction. A state's shares are of its weight inside VASP's PAW spheres, and another division would give other shares.", "zero_of_the_shifts": "The blank only adds HfO₂ to HfO₂, which should shift nothing, yet its vacuum step lies 0.26 ± 0.05 V from that of the stack with no layer, for an unknown cause. So the zero of these shifts is unsure by about that much, and those from the blank were mostly more negative than the measured ones.", "threshold_shift_of_all_cells_V": {"mean": -0.508, "standard_error": 0.065, "cells": 121, "mean_from_the_stack_with_no_layer": -0.233}, "left_out_of_the_mean_because": "the gap was under 0.2 eV", "r2SCAN": {"vacuum_step_hafnia_less_silica_eV": -1.564, "slab_gap_eV": 0.054, "highest_filled_state_shares": {"Si": 0.02, "O": 0.95, "Hf": 0.0, "Ce": 0.03, "Gd": 0.0}, "lowest_empty_state_shares": {"Si": 0.0, "O": 0.04, "Hf": 0.0, "Ce": 0.96, "Gd": 0.0}, "threshold_shift_V": -0.528, "largest_force_left_eV_per_angstrom": 0.717, "dopants": {"Ce": {"effective_coordination_number": 4.92, "oxygen_bond_angstrom": 2.255, "share_of_its_oxygens_on_Si": 0.36, "share_of_its_oxygens_on_Hf": 0.48}, "Gd": {"effective_coordination_number": 5.67, "oxygen_bond_angstrom": 2.328, "share_of_its_oxygens_on_Si": 0.0, "share_of_its_oxygens_on_Hf": 0.67}}, "Si_O_Si_bridges": 43, "oxygens_on_one_Si": 10, "O_O_bonds": 0}, "structure_from_the_learned_potentials": {"cell_angstrom": [10.5, 10.5, 29.0], "elements": "Si O Si Si Si O O O O Si O O Si O O O O O Si O O Si O O Si Si O Si O Si O O O O Si O O Si O Si O O O Si Si O Si Si Si O Si O O O Si O O O O O O O O Si O O O O O Si O O O Hf Hf Hf Hf Hf Hf O Hf O Hf O O O O O Hf Hf O O O O Hf O O O Hf O O O O O Hf O O O O Hf Hf Hf Hf O O O O O O O O Hf O Hf O O O Hf O O O O Hf O O O O Hf O Hf O O Hf O O O Ce O Ce O O O Ce Gd O Ce Ce O O Gd Ce O O O O O O", "tags": "11110110001110111110001100100110001001000111100100111100011001000011011112122121111121212221122221111212121121221211221111211221112211222222122211111111111111111111111", "positions_angstrom": [[9.585, 8.457, 11.58], [9.179, 10.003, 11.766], [4.151, 3.28, 13.526], [2.45, 7.566, 9.342], [8.864, 7.868, 6.215], [10.138, 2.005, 11.61], [2.636, 9.092, 9.862], [5.533, 2.681, 6.552], [7.373, 4.471, 5.912], [2.384, 2.802, 8.768], [2.502, 0.3, 12.091], [9.213, 4.037, 10.202], [5.524, 5.055, 11.647], [10.433, 10.126, 8.443], [4.672, 10.291, 10.614], [8.744, 1.169, 9.662], [9.364, 7.897, 10.085], [3.278, 1.716, 9.543], [7.905, 7.618, 9.303], [9.747, 3.645, 5.264], [7.304, 3.575, 8.356], [9.928, 2.061, 5.644], [4.216, 4.543, 12.473], [0.651, 8.427, 11.963], [4.35, 5.27, 8.672], [6.373, 3.944, 7.063], [5.676, 7.481, 16.191], [0.784, 9.171, 7.431], [3.167, 4.187, 8.553], [0.849, 7.283, 14.878], [2.021, 6.688, 10.69], [6.188, 0.344, 5.534], [8.029, 0.079, 7.379], [1.421, 7.861, 8.117], [0.068, 3.364, 10.796], [2.064, 2.247, 7.305], [4.922, 0.519, 7.886], [6.224, 2.245, 11.648], [10.311, 8.581, 6.294], [8.949, 4.845, 6.045], [3.718, 6.763, 8.752], [6.791, 6.208, 18.343], [8.759, 7.524, 12.634], [8.45, 4.617, 8.878], [4.705, 0.932, 9.466], [1.906, 10.106, 6.748], [2.13, 1.106, 6.171], [8.901, 0.972, 11.261], [5.07, 1.144, 6.386], [5.334, 5.141, 7.404], [3.29, 9.705, 11.222], [3.298, 8.402, 12.253], [5.789, 1.961, 10.111], [7.803, 5.95, 9.487], [7.746, 10.481, 5.773], [3.649, 1.097, 5.588], [9.071, 6.394, 5.54], [5.116, 5.142, 10.097], [6.671, 3.827, 11.687], [9.815, 1.931, 7.273], [0.899, 1.515, 5.173], [1.42, 0.746, 16.312], [9.45, 4.824, 7.602], [9.256, 0.728, 8.212], [8.181, 7.773, 7.7], [7.981, 8.925, 5.334], [0.527, 4.3, 12.016], [7.559, 1.438, 12.016], [8.751, 1.072, 5.056], [1.943, 7.466, 12.137], [6.727, 8.434, 9.884], [1.044, 3.067, 9.59], [1.666, 0.944, 20.174], [6.933, 9.146, 23.515], [5.23, 7.65, 18.726], [8.683, 6.562, 22.416], [5.18, 1.31, 22.413], [3.476, 4.99, 19.74], [5.181, 6.56, 22.417], [2.651, 2.671, 13.714], [6.955, 4.885, 19.869], [1.572, 6.997, 16.3], [0.611, 3.063, 13.723], [6.948, 8.797, 18.299], [1.68, 10.441, 23.884], [10.209, 3.508, 18.135], [10.436, 5.153, 21.937], [3.498, 6.523, 18.326], [10.432, 9.149, 23.516], [1.681, 6.56, 22.42], [10.428, 10.403, 21.931], [8.845, 2.087, 16.424], [1.819, 3.794, 19.641], [3.43, 10.398, 21.929], [10.432, 3.896, 23.517], [6.933, 2.423, 22.125], [1.679, 2.747, 23.941], [10.344, 6.091, 18.294], [8.652, 7.561, 18.632], [3.618, 1.271, 18.294], [8.636, 6.292, 20.27], [8.683, 7.998, 23.943], [6.709, 0.951, 18.167], [5.181, 10.439, 23.886], [6.96, 10.178, 19.863], [10.433, 7.679, 22.125], [0.196, 1.178, 14.094], [7.672, 9.661, 15.446], [8.68, 10.439, 23.89], [3.521, 10.251, 19.707], [8.683, 1.311, 22.415], [3.432, 9.146, 23.514], [0.069, 10.039, 19.783], [1.681, 8.0, 23.944], [5.229, 1.062, 20.306], [4.143, 9.211, 17.976], [6.934, 10.396, 21.93], [3.431, 7.672, 22.128], [8.731, 9.06, 20.076], [10.371, 8.669, 18.18], [5.205, 9.018, 20.235], [8.575, 2.264, 18.506], [10.431, 2.431, 22.123], [5.23, 2.411, 18.719], [1.644, 6.267, 20.186], [6.932, 7.673, 22.126], [8.678, 5.189, 23.887], [1.514, 7.349, 18.292], [8.502, 1.108, 20.247], [10.167, 0.84, 18.305], [5.182, 2.747, 23.94], [3.428, 5.146, 21.934], [10.496, 4.771, 19.809], [5.171, 6.301, 20.317], [6.929, 5.147, 21.932], [3.431, 2.424, 22.126], [5.18, 5.188, 23.89], [3.43, 3.895, 23.517], [8.683, 2.747, 23.943], [1.679, 1.312, 22.412], [4.113, 3.979, 17.922], [5.182, 7.998, 23.94], [6.932, 3.895, 23.515], [1.681, 5.19, 23.896], [0.756, 3.844, 15.539], [7.328, 5.335, 15.305], [7.708, 7.618, 14.925], [0.555, 8.899, 14.823], [8.519, 5.296, 12.547], [5.093, 2.112, 12.811], [1.891, 8.969, 19.581], [5.202, 3.763, 20.209], [5.463, 5.2, 16.398], [5.656, 9.891, 16.493], [6.432, 6.142, 12.411], [2.339, 0.122, 14.264], [9.458, 4.652, 16.13], [1.785, 6.761, 13.589], [4.735, 3.827, 14.941], [1.582, 2.144, 18.078], [9.85, 0.248, 15.954], [4.143, 10.42, 15.055], [6.893, 3.576, 18.108], [9.161, 3.84, 13.89], [9.991, 6.346, 14.672], [8.655, 7.242, 16.638], [8.651, 3.752, 20.025]]}, "structure_after_r2SCAN": {"cell_angstrom": [10.5, 10.5, 29.0], "elements": "Si O Si Si Si O O O O Si O O Si O O O O O Si O O Si O O Si Si O Si O Si O O O O Si O O Si O Si O O O Si Si O Si Si Si O Si O O O Si O O O O O O O O Si O O O O O Si O O O Hf Hf Hf Hf Hf Hf O Hf O Hf O O O O O Hf Hf O O O O Hf O O O Hf O O O O O Hf O O O O Hf Hf Hf Hf O O O O O O O O Hf O Hf O O O Hf O O O O Hf O O O O Hf O Hf O O Hf O O O Ce O Ce O O O Ce Gd O Ce Ce O O Gd Ce O O O O O O", "tags": "11110110001110111110001100100110001001000111100100111100011001000011011112122121111121212221122221111212121121221211221111211221112211222222122211111111111111111111111", "positions_angstrom": [[9.607, 8.424, 11.563], [9.254, 9.983, 11.724], [4.144, 3.212, 13.462], [2.442, 7.544, 9.333], [8.864, 7.868, 6.215], [10.117, 2.017, 11.628], [2.628, 9.063, 9.859], [5.533, 2.681, 6.552], [7.373, 4.471, 5.912], [2.384, 2.802, 8.768], [2.457, 0.261, 12.05], [9.214, 4.048, 10.199], [5.537, 5.024, 11.633], [10.433, 10.126, 8.443], [4.668, 10.268, 10.594], [8.757, 1.196, 9.656], [9.432, 7.842, 10.065], [3.279, 1.719, 9.549], [7.956, 7.608, 9.301], [9.747, 3.645, 5.264], [7.304, 3.575, 8.356], [9.928, 2.061, 5.644], [4.218, 4.513, 12.447], [0.664, 8.359, 11.982], [4.35, 5.27, 8.672], [6.373, 3.944, 7.063], [5.612, 7.418, 16.068], [0.784, 9.171, 7.431], [3.167, 4.187, 8.553], [0.789, 7.246, 14.819], [2.033, 6.65, 10.683], [6.188, 0.344, 5.534], [8.029, 0.079, 7.379], [1.421, 7.861, 8.117], [0.063, 3.359, 10.783], [2.064, 2.247, 7.305], [4.922, 0.519, 7.886], [6.238, 2.206, 11.585], [10.311, 8.581, 6.294], [8.949, 4.845, 6.045], [3.718, 6.763, 8.752], [6.589, 6.187, 18.236], [8.735, 7.496, 12.586], [8.447, 4.617, 8.869], [4.696, 0.917, 9.452], [1.906, 10.106, 6.748], [2.13, 1.106, 6.171], [8.912, 0.947, 11.243], [5.07, 1.144, 6.386], [5.334, 5.141, 7.404], [3.29, 9.686, 11.204], [3.319, 8.376, 12.236], [5.817, 1.933, 10.048], [7.801, 5.949, 9.484], [7.746, 10.481, 5.773], [3.649, 1.097, 5.588], [9.071, 6.394, 5.54], [5.136, 5.156, 10.089], [6.685, 3.792, 11.638], [9.815, 1.931, 7.273], [0.899, 1.515, 5.173], [1.384, 0.616, 16.271], [9.45, 4.824, 7.602], [9.256, 0.728, 8.212], [8.181, 7.773, 7.7], [7.981, 8.925, 5.334], [0.519, 4.288, 12.018], [7.553, 1.378, 11.993], [8.751, 1.072, 5.056], [1.973, 7.425, 12.131], [6.83, 8.455, 9.96], [1.035, 3.054, 9.587], [1.502, 0.958, 20.054], [6.737, 9.163, 23.4], [5.056, 7.661, 18.621], [8.487, 6.578, 22.301], [4.984, 1.327, 22.298], [3.304, 5.022, 19.655], [4.985, 6.576, 22.302], [2.618, 2.663, 13.645], [6.766, 4.896, 19.78], [1.429, 6.94, 16.275], [0.571, 3.004, 13.695], [6.8, 8.775, 18.23], [1.484, 10.458, 23.769], [10.007, 3.532, 18.062], [10.24, 5.17, 21.821], [3.329, 6.554, 18.268], [10.236, 9.165, 23.4], [1.485, 6.577, 22.305], [10.232, 10.419, 21.816], [8.69, 2.057, 16.357], [1.646, 3.855, 19.522], [3.234, 10.414, 21.814], [10.236, 3.913, 23.402], [6.737, 2.44, 22.01], [1.483, 2.763, 23.826], [10.2, 6.089, 18.247], [8.499, 7.577, 18.569], [3.488, 1.282, 18.18], [8.436, 6.301, 20.165], [8.487, 8.014, 23.828], [6.548, 0.956, 18.09], [4.985, 10.455, 23.771], [6.79, 10.179, 19.778], [10.237, 7.696, 22.01], [0.184, 1.132, 14.075], [7.685, 9.607, 15.416], [8.484, 10.456, 23.775], [3.362, 10.267, 19.587], [8.487, 1.328, 22.3], [3.236, 9.163, 23.399], [-0.092, 10.059, 19.694], [1.485, 8.017, 23.829], [5.054, 1.078, 20.2], [4.011, 9.225, 17.847], [6.738, 10.413, 21.815], [3.235, 7.689, 22.013], [8.57, 9.092, 19.983], [10.214, 8.666, 18.131], [5.026, 9.034, 20.111], [8.392, 2.263, 18.414], [10.235, 2.447, 22.007], [5.068, 2.423, 18.641], [1.459, 6.295, 20.11], [6.737, 7.69, 22.011], [8.483, 5.205, 23.772], [1.353, 7.356, 18.247], [8.308, 1.127, 20.143], [10.004, 0.858, 18.222], [4.986, 2.763, 23.824], [3.232, 5.162, 21.819], [10.306, 4.784, 19.74], [5.002, 6.317, 20.209], [6.733, 5.164, 21.816], [3.235, 2.44, 22.011], [4.984, 5.204, 23.774], [3.234, 3.912, 23.402], [8.487, 2.764, 23.828], [1.483, 1.329, 22.297], [3.978, 4.019, 17.821], [4.986, 8.014, 23.825], [6.736, 3.911, 23.4], [1.485, 5.206, 23.781], [0.734, 3.704, 15.549], [7.304, 5.272, 15.337], [7.607, 7.559, 14.902], [0.487, 8.851, 14.766], [8.536, 5.264, 12.516], [5.06, 2.067, 12.695], [1.744, 9.004, 19.465], [5.018, 3.782, 20.106], [5.424, 5.12, 16.357], [5.597, 9.936, 16.386], [6.44, 6.082, 12.455], [2.298, 0.08, 14.224], [9.464, 4.66, 16.132], [1.834, 6.745, 13.604], [4.807, 3.665, 14.883], [1.433, 2.188, 17.951], [9.77, 0.209, 15.918], [4.22, 10.405, 14.799], [6.715, 3.576, 18.006], [9.166, 3.807, 13.909], [9.96, 6.283, 14.564], [8.606, 7.127, 16.604], [8.459, 3.764, 19.915]]}, "run_times": ["melt and quench of 2 cells with the learned potential PET-MAD, 64 runs (167 atoms): 2,707 to 6,148 s each on 4 vCPUs (AMD EPYC, Intel Xeon).", "r²SCAN relaxation in VASP, 127 runs (167 atoms): 1,610 to 22,745 s each on 16 vCPUs (AMD EPYC, Intel Xeon).", "HSE06 single point in VASP, 4 runs (167 atoms): 1,684 to 2,945 s each on 16 vCPUs (AMD EPYC, Intel Xeon).", "r²SCAN relaxation in VASP, with no result as it passed its time limit: 24,004 s on 16 vCPUs (Intel Xeon)."]}